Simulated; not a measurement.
{"formula": "Cs2Sb", "space_group": "Pnma", "property": "relaxed structure and ground state", "method": {"name": "RPBE", "program": "dft", "in_general": "The crystal is relaxed with density functional theory in a plane-wave PAW code, using RPBE, a GGA functional, with spin. DFT starts from a learned potential's guess (PET-MAD or PET-OMat) where that lies near the starting structure, and from the starting structure too where the guess goes far. A few collinear magnetic orders are tried wherever a moment survives, and the relaxation keeps the starting symmetry unless such an order lowers it. All this is at 0 K, for perfectly ordered crystals, without zero-point energy, spin–orbit coupling, a Hubbard U or long-range dispersion forces."}, "structure": {"cell": {"a": 17.146, "b": 6.716, "c": 11.636}, "sites": [["Cs", "4c", 0.0278, 0.25, 0.1407], ["Cs", "4c", 0.2104, 0.25, 0.8658], ["Cs", "4c", 0.2675, 0.25, 0.2008], ["Cs", "4c", 0.4463, 0.25, 0.8949], ["Sb", "4c", 0.1666, 0.25, 0.5221], ["Sb", "4c", 0.3396, 0.25, 0.5547]], "relaxed_in": "RPBE", "starting_structure": "a measured one from the Crystallography Open Database", "before_relaxation": {"space_group": "Pnma", "cell": {"a": 15.985, "b": 6.319, "c": 10.995}, "sites": [["Cs", "4c", 0.0065, 0.25, 0.1743], ["Cs", "4c", 0.2044, 0.25, 0.9059], ["Cs", "4c", 0.2561, 0.25, 0.2398], ["Cs", "4c", 0.4393, 0.25, 0.9136], ["Sb", "4c", 0.1618, 0.25, 0.5629], ["Sb", "4c", 0.3436, 0.25, 0.5916]]}}, "values": {"volume_Å3_per_atom": 55.83, "density_g_per_cm3": 3.84, "formation_energy_eV_per_atom": -0.364, "band_gap_eV": 0.13, "least_direct_gap_eV": 0.13, "magnetic_order": "none"}, "measured": ["Measured at an unlisted temperature: a = 15.985 Å, b = 6.319 Å and c = 10.995 Å (Hirschle and Röhr, Zeitschrift für anorganische und allgemeine Chemie 626, 1992, 2000; COD 1526333). The relaxed volume is 20.6% larger. In the measured cell, the relaxed fractional coordinates put the farthest atom 0.50 Å from its measured place. One Cs atom's 8 nearest Cs in the measured crystal lie at a mean of 4.37 Å, and in the relaxed one the same atoms lie at a mean of 4.83 Å. One Sb atom's nearest Sb in the measured crystal lies at 2.92 Å, and in the relaxed one those two lie 2.99 Å apart. Either the calculation or the measurement may be at fault, since published coordinates are often much less sure than the cell."], "notes_on_the_results": {"notes": ["Relaxed Cs₂Sb: space group Pnma, 24 atoms in the primitive cell, 55.83 Å³ per atom, 3.84 g/cm³", "Neighbours: Cs1 has 3 Sb (1 at 3.95 and 2 at 4.18 Å) and 7 Cs at 4.17 to 4.83 Å. Cs2 has 5 Cs at 3.89 to 4.48 Å and 6 Sb at 4.07 to 4.36 Å. Cs3 has 6 Cs (4 at 3.89 to 4.17 and 2 at 4.70 to 4.83 Å) and 6 Sb at 4.11 to 4.30 Å. Cs4 has 4 Sb (1 at 3.90, 2 at 4.15 and 1 at 4.36 Å) and 6 Cs at 4.06 to 4.70 Å. Sb1 has 1 Sb at 2.99 Å and 9 Cs at 3.90 to 4.36 Å [1 more Cs at 5.04 Å]. Sb2 has 1 Sb at 2.99 Å and 10 Cs at 3.95 to 4.36 Å.", "DFT ends in this structure both from the starting structure and from a learned potential's guess.", "Formation energy: −0.364 eV per atom, from bcc Cs (space group Im-3m) and rhombohedral Sb (space group R-3m).", "Magnetism: no moments survive from a start with parallel spins.", "Band gap (RPBE): 0.13 eV, direct, at Γ."]}, "run_times": {"this_calculation": ["RPBE single point, 4 runs (24 atoms): from 12 s (12 k-points, light settings) to 39 s (8 k-points, spin-polarised) on 4 vCPUs (AMD EPYC), summing to 1.9 min.", "RPBE relaxation, 3 runs (24 atoms): from 16 s (36 k-points, 2 steps) to 2.3 min (24 k-points, 10 steps) on 16 vCPUs (AMD EPYC), summing to 3.1 min.", "RPBE relaxation (24 atoms, 8 k-points, 2 steps): 28 s on 4 vCPUs (AMD EPYC).", "RPBE single point with band energies (24 atoms, 24 k-points, bands at 42 k-points): 25 s on 16 vCPUs (AMD EPYC).", "RPBE single point with band energies (24 atoms, 24 k-points, bands at 4 k-points): 28 s on 4 vCPUs (AMD EPYC).", "Together these used 67 vCPU-minutes."]}}